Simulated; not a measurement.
{"formula": "RbMgCl3", "space_group": "P6_3/mmc", "property": "orbital make-up of the electronic states", "method": {"name": "r²SCAN+rVV10, with Löwdin's projections of the states", "program": "our DFT code", "known_error": "In our tests on 61 crystals, our DFT code and VASP agreed within 0.05 eV on a centre and 1 point on a share nine times in ten, but another choice of orbitals often changes a share by 10 to 60% of itself, and typically moves a centre by 0.1 eV, or by 0.3 for an early metal's d and 0.7 for a metal's p."}, "notes": ["Our DFT code projects the states on free atoms' orbitals, made orthogonal by Löwdin's method, and our own script averages over energy, so counts and shares are approximate.", "A shell's centre is the mean energy of the middle 80% of its filled states, over all its element's atoms, and its marks are the means around their 10% and 90% points. Its count includes its share of the bonds, so a formally empty shell has one too.", "Energies are from the valence-band top, and states are counted down to −17 eV. A shell may have gaps between its marks, so its centre is a mean and needn't be a level. Weight in a distant band can pull a mark far out, and the centre too.", "The shares of the highest filled and the lowest empty state are means over any states that are degenerate with them. Those within 0.3 eV can differ, since a flatter band nearby can outweigh that state.", "These states are calculated without spin–orbit coupling, which would split Rb 4p.", "The remaining notes are on the crystal's structure and ground state.", "The gap of a halide in r²SCAN+rVV10 is typically 25 to 35% too narrow, by our tests."], "caution": "Some of these results are doubtful; see the notes after them.", "values": {"filled_shells": {"Rb 4p": {"electrons_per_atom": 6.0, "centre_eV": -8.62, "lower_mark_eV": -8.7, "upper_mark_eV": -8.5}, "Cl 3p": {"electrons_per_atom": 5.8, "centre_eV": -1.42, "lower_mark_eV": -2.9, "upper_mark_eV": -0.4}}, "shares_within_0.3_eV_of_the_valence_band_top_percent": {"Cl 3p": 99, "the rest": 1}, "shares_within_0.3_eV_of_the_conduction_band_bottom_percent": {"Cl 3p": 4, "the rest": 96}, "shares_of_the_highest_filled_state_percent": {"Cl 3p": 100}, "shares_of_the_lowest_empty_state_percent": {"Cl 3p": 2, "the rest": 98}}, "structure": {"cell": {"a": 7.036, "c": 11.773}, "sites": [["Rb", "2a", 0, 0, 0], ["Rb", "2c", "1/3", "2/3", 0.25], ["Mg", "4f", "1/3", "2/3", 0.6184], ["Cl", "6g", 0.5, 0, 0], ["Cl", "6h", 0.8274, 0.6548, 0.25]], "relaxed_in": "r²SCAN+rVV10", "starting_structure": "a calculated one from the Materials Project"}, "ground_state": {"method": "r²SCAN+rVV10", "program": "our DFT code", "energy_above_hull_meV_per_atom": 0, "magnetic_order": "none"}, "notes_on_the_results": {"notes": ["The highest energy at which Rb 4p holds most of the states is −8.46 eV, and the next band begins 4.25 eV above that.", "The rest of the states lies in shells that aren't named, such as most elements' outer s, or in no orbital, as between the atoms. At the conduction-band bottom it is so large that the named shells are a poor description. Most metals' empty p shells aren't projected on, so their neighbours' counts and shares take in part of that weight."]}, "run_times": {"this_property": ["Our DFT code, r²SCAN+rVV10 single point with density of states (20 atoms, 48 k-points, 405-point k-mesh for the density of states): 21 s on 16 vCPUs (AMD EPYC)."]}}